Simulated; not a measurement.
{"formula": "CdAl4P4Se", "space_group": "R3m", "property": "Seebeck coefficient against doping and temperature", "of": {"carriers": "holes"}, "method": {"name": "Boltzmann equation at a constant relaxation time, on HSE06's bands with spin–orbit coupling, as our own script fitted them to its levels and r²SCAN's", "program": "The DFT code and BoltzTraP2 26.3.1", "known_error": "In our only tests with gaps over 1 eV in r²SCAN, on three oxides and TiCoSb, whose gaps reach 2.2 eV, it fell short of all 14 measured coefficients, typically by a third. Our checks add no k-points between the lines that a note describes, so a value can occasionally be off by several times what they show, above all where many bands cross near an edge, as in a supercell."}, "notes": ["Each mass is that of one parabolic band with as many holes and the same conductivity or Seebeck coefficient.", "While one sign of carrier conducts, the coefficient depends on how the relaxation time changes with energy, and not on its length. The second set of values has scattering in proportion to the density of states, which in doped crystals missed measurements by more, nearly always falling short, and sometimes had the wrong sign.", "Doping only moves the Fermi level in the static crystal's bands, which is crude at 10²¹ per cm³. Phonon drag and polarons are left out, and whether the crystal can be so doped or so heated isn't calculated.", "The remaining notes are on the crystal's structure and ground state.", "The gap in r²SCAN is typically 20 to 30% too narrow, by our tests."], "caution": "Some of these results are doubtful; see the notes after them.", "structure": {"cell": {"a": 3.923, "c": 49.153}, "sites": [["Cd", "3a", 0, 0, 0], ["Al", "3a", 0, 0, 0.1938], ["Al", "3a", 0, 0, 0.3992], ["Al", "3a", 0, 0, 0.5909], ["Al", "3a", 0, 0, 0.7965], ["P", "3a", 0, 0, 0.0507], ["P", "3a", 0, 0, 0.2423], ["P", "3a", 0, 0, 0.4477], ["P", "3a", 0, 0, 0.845], ["Se", "3a", 0, 0, 0.6396]], "relaxed_in": "r²SCAN", "starting_structure": "a calculated one, made by putting other elements into a structure from the Materials Project or the Crystallography Open Database and relaxing it with the learned potential PET-OMat"}, "values": {"net_doping_per_cm3": [1e+18, 1e+19, 1e+20, 1e+21], "seebeck_coefficient_microvolt_per_K": {"300 K": [459, 263, 91, 46], "600 K": [555, 359, 180, 94], "900 K": [637, 440, 256, 135]}, "seebeck_coefficient_with_scattering_by_density_of_states_microvolt_per_K": {"300 K": [420, 226, 55, 17], "600 K": [500, 303, 117, 35], "900 K": [556, 359, 170, 57]}, "seebeck_coefficient_by_axis_microvolt_per_K": {"a": {"300 K": [459, 263, 90, 41], "600 K": [553, 356, 176, 84], "900 K": [629, 432, 247, 124]}, "c": {"300 K": [null, null, null, 118], "600 K": [718, 524, 354, 191], "900 K": [839, 641, 443, 222]}}, "conductivity_over_relaxation_time_1e18_per_ohm_m_s": {"300 K": [0.033, 0.32, 2.5, 17], "600 K": [0.025, 0.25, 2.2, 17], "900 K": [0.021, 0.21, 2.0, 18]}, "conductivity_over_relaxation_time_by_axis_1e18_per_ohm_m_s": {"a": {"300 K": [0.05, 0.48, 3.7, 24], "600 K": [0.037, 0.36, 3.2, 24], "900 K": [0.031, 0.3, 2.9, 23]}, "c": {"300 K": [null, null, null, 3.7], "600 K": [0.0011, 0.011, 0.13, 5.0], "900 K": [0.0024, 0.024, 0.27, 6.3]}}, "undoped_seebeck_coefficient_microvolt_per_K": {"900 K": -698}, "undoped_seebeck_coefficient_with_scattering_by_density_of_states_microvolt_per_K": {"900 K": -744}, "undoped_seebeck_coefficient_by_axis_microvolt_per_K": {"a": {"900 K": -618}, "c": {"900 K": -1173}}, "undoped_conductivity_over_relaxation_time_1e18_per_ohm_m_s": {"900 K": 1e-05}, "undoped_conductivity_over_relaxation_time_by_axis_1e18_per_ohm_m_s": {"a": {"900 K": 1.3e-05}, "c": {"900 K": 4.5e-06}}, "undoped_carriers_of_each_sign_per_cm3": {"900 K": 120000000000000.0}, "fermi_level_below_the_valence_band_top_eV": {"300 K": [-0.08, -0.02, 0.07, 0.31], "600 K": [-0.22, -0.1, 0.04, 0.3], "900 K": [-0.38, -0.2, -0.01, 0.28]}, "conductivity_mass_in_electron_masses": {"300 K": [0.85, 0.87, 1.1, 1.6], "600 K": [1.1, 1.1, 1.3, 1.6], "900 K": [1.3, 1.3, 1.4, 1.6]}, "seebeck_mass_in_electron_masses": {"300 K": [0.77, 0.76, 0.69, 1.6], "600 K": [0.81, 0.81, 0.87, 1.7], "900 K": [1.0, 1.0, 1.1, 1.8]}, "highest_power_factor_over_relaxation_time_1e10_W_per_m_K2_s": {"300 K": 3.7, "600 K": 15, "900 K": 32}, "doping_at_that_power_factor_per_cm3": {"300 K": 1e+21, "600 K": 1e+21, "900 K": 1e+21}, "seebeck_coefficient_at_that_power_factor_microvolt_per_K": {"300 K": 46, "600 K": 94, "900 K": 135}, "with_a_coefficient_of_at_least_100_microvolt_per_K": {"highest_power_factor_over_relaxation_time_1e10_W_per_m_K2_s": {"300 K": 2.8, "600 K": 13}, "doping_at_that_power_factor_per_cm3": {"300 K": 3e+19, "600 K": 8e+20}, "seebeck_coefficient_at_that_power_factor_microvolt_per_K": {"300 K": 173, "600 K": 101}}, "gap_of_these_bands_eV": 2.15}, "ground_state": {"method": "r²SCAN", "program": "dft", "energy_above_hull_meV_per_atom": 32, "magnetic_order": "none"}, "notes_on_the_results": {"notes": ["The bands are r²SCAN's, corrected by a fit to HSE06's own levels at 51 k-points. Near the edges the fit misses a point that is left out of it by about 1 meV, on average.", "The bands have a gap of 2.15 eV, against a gap of 1.77 eV in r²SCAN with spin–orbit coupling.", "The sums count the calculated bands' states within 1.2 eV of the band edges, with BoltzTraP2's limit on the Fermi function's argument (fd._FD_XMAX) set to 60. For the second set, our script finds the mean squared velocity at each energy in bins of 0.005 meV, on up to eight randomly shifted k-meshes.", "BoltzTraP2 interpolated the bands from 606 k-points that symmetry leaves distinct, and misses further points near the edges by about 1 meV. The crystal's lattice planes lie up to 16.4 Å apart, so each k-point near a band edge was put on a line of 16 across the zone, at right angles to those planes. As a check, the sums were repeated with lines of half as many, and with a Fourier series that is smoother from one line to the next, each time with other random shifts. That changes the given tables of Seebeck coefficients and conductivities by 4% or less, with a coefficient's size taken as at least 86 μV/K and at most 500. The values along an axis are null wherever it conducts under 2% as well as the best, since the fit's errors of a few meV can exceed the bands' own dispersion along it.", "The undoped values hang on the gap, and the coefficient above all on the assumption that electrons and holes have the same relaxation time. At 900 K they hold only for a perfect crystal, since a real one's defects can outnumber so few carriers. At 300 and 600 K so few carriers cross the gap that they aren't given.", "The values without an axis are for grains of all orientations side by side. It can conduct under 5% as well along c as it does at best, so the coefficient there is of little use.", "The highest power factor is sought among the dopings of 10¹⁷ to 10²¹ per cm³ that give the coefficient the carriers' own sign, and leave the Fermi level within 0.5 eV of the gap. At 300, 600 and 900 K it is still rising at one of those limits. At 300 and 600 K its coefficient is under 100 μV/K in size, so the carriers' own conduction of heat would leave a poor thermoelectric."]}, "run_times": {"this_property": ["r²SCAN+SOC single point with band energies, 3 runs (10 atoms, 49 k-points): from 10 s (bands at 28 k-points) to 27 s (bands at 89 k-points) on 16 vCPUs (AMD EPYC), summing to 62 s.", "r²SCAN+SOC single point with band energies, 2 runs (10 atoms, 49 k-points, bands at 5 k-points): 14 to 15 s each on 4 vCPUs (AMD EPYC).", "Gaussian-process model of a hybrid's correction to the bands, 3 runs: 1 to 2 s each on 4 vCPUs (AMD EPYC), summing to 5 s.", "HSE06+SOC single point with band energies, 2 runs (10 atoms, 25 k-points, light settings): 3.3 min (bands at 20 k-points) and 4.2 min (bands at 26 k-points) on 16 vCPUs (AMD EPYC).", "r²SCAN+SOC single point with band energies, 3 runs (10 atoms, 49 k-points): from 36 s (bands at 144 k-points) to 2.1 min (bands at 145 k-points) on 16 vCPUs (Intel Xeon), summing to 3.4 min.", "BoltzTraP2, band interpolation and Boltzmann transport, 3 runs (10 atoms, 28 bands): from 22 s (310 irreducible k-points) to 49 s (606 irreducible k-points) on 4 vCPUs (AMD EPYC), summing to 1.8 min.", "Together these used 3.3 vCPU-hours."]}}